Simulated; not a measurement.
{"formula": "YAuAl3", "space_group": "I4mm", "property": "Mössbauer parameters", "of": {"nucleus": "197Au"}, "method": {"name": "r²SCAN", "program": "dft", "known_error": "Those of linear gold(I) were 11 to 38% too small, and those of square-planar gold(III) up to 1.9 mm/s off, most of all where the measured one is near zero."}, "notes": ["Spin–orbit coupling is left out, which can move the gradients at and beside Au. In our tests it moved some heavy elements' by next to nothing, and Bi's in Bi₂Se₃ by over half.", "The line was fitted to shifts from −1.47 to +2.45 mm/s, so one outside that range may be further off."], "structure": {"cell": {"a": 4.183, "c": 11.106}, "sites": [["Y", "2a", 0, 0, 0], ["Au", "2a", 0, 0, 0.371], ["Al", "2a", 0, 0, 0.5913], ["Al", "4b", 0, 0.5, 0.24]], "relaxed_in": "r²SCAN", "starting_structure": "a calculated one, made by putting other elements into a structure from the Materials Project or the Crystallography Open Database and relaxing it with the learned potential PET-OMat"}, "values": {"sites": {"Au": {"isomer_shift_mm_per_s": null, "quadrupole_splitting_mm_per_s": -0.43, "Vzz_1e21_V_per_m2": -4.1, "asymmetry": 0, "Vzz_axis": "along c (towards a neighbouring Al)"}}}, "ground_state": {"method": "r²SCAN", "program": "dft", "energy_above_hull_meV_per_atom": 0, "magnetic_order": "none"}, "notes_on_the_results": {"notes": ["The parameters are for atoms at rest. Velocities are for the γ ray of 77.3 keV. The splitting has the sign of eQVzz, for the ground level's tabulated quadrupole moment Q of +547 mb (Stone, IAEA, INDC(NDS)-0833, 2021).", "At Au the isomer shift comes out as +5.19 mm/s.", "By Löwdin's projections in the DFT code, Au's d orbitals hold 9.53 electrons, and dxy + dx²−y² − (dxz + dyz)/2 − dz² is +0.02, with z along the axis of Vzz. These counts move charge from anions to cations, so they compare only between sites with like neighbours, and to about 0.03 electron. A positive imbalance makes Vzz more positive, but uneven p orbitals, which aren't counted, often outweigh it.", "The isomer shift is against a source in Pt, from the density at the nucleus by a straight line that is fitted to the measured shifts of 12 sites. It misses those by nearly a fifth of their range, so the shift isn't given as a value."]}, "run_times": {"this_property": ["r²SCAN single point with electric field gradients (5 atoms, 4,000 k-points): 23 s on 4 vCPUs (Intel Xeon).", "r²SCAN single point with electric field gradients on a coarser k-mesh as a check (5 atoms, 1,944 k-points): 28 s on 4 vCPUs (Intel Xeon).", "r²SCAN single point (5 atoms, 864 k-points): 11 s on 4 vCPUs (AMD EPYC).", "Together these used 4.1 vCPU-minutes."]}}